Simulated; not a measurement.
{"property": "formation energy and charge levels of a defect in a 2D semiconductor or insulator", "host": "monolayer WS₂ (2H) under 4% biaxial tension", "formula": "WS2", "defect": "Mo on a site of W", "symbol": "Mo_W", "series": ["Atoms on a site of W, in monolayer WS₂ under 4% biaxial tension, with what is put in changing", "Mo_W in monolayer WS₂, with the biaxial strain changing"], "method": "Plane-wave PAW DFT in our DFT code, on a free-standing monolayer that repeats only in its plane, with no symmetry and no vibrations. r²SCAN+rVV10 made 50 rough relaxations in a cell of 48 sites at one k-point, from different sites, remade bonds, random moves and net spins, and from the lowest neutral shapes among 120 relaxations in the learned potential PET-MAD and in another. r²SCAN+rVV10 relaxed the lowest few at each charge in the main cell of 108 sites at Γ, and HSE06, which has no dispersion here, relaxed the lowest few of those, and each charge's shape at the next. r²SCAN+rVV10 also tried HSE06's lowest. rev-vdW-DF2 relaxed only r²SCAN+rVV10's lowest, or failing that HSE06's. Each of these three functionals has its own lattice, which is strained and held. Forces were brought under 0.025 eV/Å. The charges from −2 to +2 were tried. The screened hybrid is a single point on HSE06's structure. It is r²SCAN with a share of exact exchange that follows the sheet's calculated screening, from 6% at short range to 100% at long range. Spin–orbit coupling is only in the values that name it, which are single points with any moment along the normal. Each listed charge's lowest state in the main cell was tested by our DFT code's search for lower electronic states. A charged cell is corrected to a lone defect by our own form of the dielectric-slab correction (after Komsa and others, Phys. Rev. X 4, 031044), with r²SCAN+rVV10's static polarisabilities and the far atoms' potentials.", "lab_check_and_known_error": "This kind missed its lab check for levels, sites and ionisation energies, and passed it for the type of doping. The levels were measured by tunnelling in Mo and W dichalcogenides on substrates, while these sheets are free, and are themselves uncertain by 0.1 to 0.35 eV. With spin–orbit shifts added, HSE06's one-electron levels missed 21 measured depths by 0.30 eV on average (14% of the gap, against a mark of 10%), mostly by being shallower, and ordered 87% of clearly different pairs rightly. Its charge transition levels missed 12 by 0.29 eV (15%), the screened hybrid's by 0.27 (14%), and both ordered only 55% rightly. HSE06 had the measured type of doping in 24 of 26 cases, and the site, shape or spin in 10 of 14, some of them measured on thicker crystals, and two hosts' ionisation energies missed by 3% on average. Before doubtful measurements were set aside those were 25 of 29, 10 of 15 and, for three hosts, 6%. No formation energy was checked against a measurement. In r²SCAN+rVV10, and mostly in Mo and W dichalcogenides, a cell about twice as large moved formation energies and levels by 0.02 eV on average (under 1% of the mean energy or gap), though a shallow carrier's can move by 0.2. In that functional VASP repeated 49 formation energies to 0.02 eV on average (0.7% of their mean size), and 99 levels to under 0.01 eV (0.3% of the gap). In 59 cases from across this kind, a search with three times the starts found an HSE06 state that was over 0.1 eV lower (4% of a typical gap) at 10 of 195 charges, by up to 0.85 eV, though at none in a Mo or W dichalcogenide.", "definitions": "A defect counts as named while its guests stay near their sites and no other atom leaves its own by most of a bond. Other defects of the same atoms, such as swaps, weren't searched in full. Charge transition levels are thermodynamic, between the lowest shapes and spins found at each charge, and include the weakly screened energy of charging a sheet in vacuum. Of the band gaps, only the screened hybrid's and G₀W₀'s have that energy too, so a level just beyond another method's edge (a negative depth) can be inside a free sheet's gap. The screened hybrid's depths can be a few tenths of an eV too large, as its gap is mostly wider than G₀W₀'s and lacks spin–orbit coupling. A substrate or a dielectric would narrow the gap, and make donors and acceptors shallower. A carrier spreads over the cell if its mean weight on the outer half of the atoms is over 60% of that on all. A charge that is only such a carrier isn't counted, and a method that doesn't hold a charge has no value for its levels. A defect that is positive at mid-gap acts as a donor, and one that is negative as an acceptor, while a neutral one may still be a deep trap. There two charges are given where a level lies within 0.1 eV, and a neutral defect's spread carrier counts as given up. The screening length is 2π times the in-plane polarisability. One-electron levels are Kohn–Sham eigenvalues above that method's valence band, aligned by the far atoms with no charge correction. They're among the ten bands on either side of the last filled one, less those that spread over the cell. Without spin or spin–orbit coupling each holds two electrons. HSE06's solid reservoirs have r²SCAN+rVV10's cells, which are scaled to its own minimum unless they hold layers, chains or molecules. In a limit that is rich in one of the host's elements, the monolayer sets the other's, and no further compound is considered. A method in which the monolayer is unstable against its elements has no such limits. Heights count from the bent sheet, and nearest atoms are in Å from the defect's middle, with z along the normal. Moments are Hirshfeld's. A small v is a vacancy.", "notes": ["At the charge +2, r²SCAN+rVV10 didn't hold a further hole at the defect.", "At the charge +1, r²SCAN+rVV10 didn't hold a further hole at the defect.", "At the charge -1, r²SCAN+rVV10 didn't hold a further electron at the defect.", "At the charge -2, r²SCAN+rVV10 didn't hold a further electron at the defect."], "host_values": {"lattice_constants_Å": {"HSE06": [3.285], "r²SCAN+rVV10": [3.297], "rev-vdW-DF2": [3.3]}, "bonds_in_HSE06_Å": {"W–S": [2.43]}, "band_gap_eV": {"HSE06": 1.38, "screened hybrid": 1.91, "r²SCAN+rVV10": 1.02, "rev-vdW-DF2": 1.01, "r²SCAN+rVV10 with spin–orbit coupling": 0.99}, "valence_band_from_the_vacuum_eV": {"HSE06": -5.89, "screened hybrid": -6.17, "r²SCAN+rVV10": -5.69, "rev-vdW-DF2": -5.74, "r²SCAN+rVV10 with spin–orbit coupling": -5.67}, "static_screening_length_in_r²SCAN+rVV10_Å": 41.2, "formation_energy_eV_per_formula_unit": {"HSE06": -2.58, "r²SCAN+rVV10": -2.39, "rev-vdW-DF2": -2.34}}, "formation_energy_when_neutral_eV": {"from bcc Mo and bcc W": {"HSE06": -0.2, "r²SCAN+rVV10": -0.28, "rev-vdW-DF2": -0.22}, "on the two limits": "They are lower bounds, since a guest's own compounds with the host's elements may form first, which can raise them by several eV.", "W-rich, with Mo from bcc Mo": {"HSE06": -0.2, "r²SCAN+rVV10": -0.28, "rev-vdW-DF2": -0.22}, "S-rich, with Mo from bcc Mo": {"HSE06": -2.79, "r²SCAN+rVV10": -2.67, "rev-vdW-DF2": -2.56}}, "charge_with_the_Fermi_level_at_mid_gap": {"HSE06": "0", "screened hybrid": "0", "r²SCAN+rVV10": "0", "rev-vdW-DF2": "0"}, "charges_stable_within_the_gap": {"HSE06": [0], "screened hybrid": [0]}, "charge_transition_levels": [], "agreement_of_the_methods": "HSE06, r²SCAN+rVV10 and rev-vdW-DF2 agree on the sign of the formation energy from the elements, and span 0.08 eV, or 29% of the largest. HSE06, screened hybrid, r²SCAN+rVV10 and rev-vdW-DF2 agree on its charge at mid-gap.", "states": [{"charge": 0, "method": "HSE06", "net_spin_μB": 0, "structure": "One Mo lies on a site of W, with 6 S at 2.43 Å and 6 W at 3.28 Å.", "Bader_charges_e": ["Mo +1.31"], "one_electron_levels_in_the_gap_eV": {"HSE06": [], "r²SCAN+rVV10 with spin–orbit coupling": []}, "nearest_atoms": ["Mo 0.00 0.00 0.00", "S 0.00 1.90 -1.51", "S 1.65 -0.95 -1.51", "S -1.65 -0.95 -1.51", "S 0.00 1.90 1.52", "S 1.65 -0.95 1.52", "S -1.65 -0.95 1.52", "W 1.64 2.85 0.00", "W -1.65 -2.84 0.00", "W -1.64 2.85 0.00", "W 1.65 -2.84 0.00", "W 3.28 -0.01 0.00", "W -3.28 -0.01 0.00"]}], "run_times": ["r²SCAN+rVV10 single point in our DFT code (48 atoms): 14 s on 4 vCPUs (AMD EPYC).", "r²SCAN+rVV10 rough relaxations of the search, up to eight in turn, in our DFT code, 13 runs (48 atoms): 39 to 785 s each on 4 vCPUs (AMD EPYC 9755).", "relaxations with a learned potential, and not DFT (48 atoms): 6 s on one shared H100.", "relaxations with the learned potential PET-MAD, and not DFT (48 atoms): 59 s on 16 vCPUs (Intel Xeon).", "r²SCAN+rVV10 single point in our DFT code, 3 runs (108 atoms): 31 to 54 s each on 16 vCPUs (AMD EPYC, AMD EPYC 9755, Intel Xeon).", "r²SCAN+rVV10 relaxation in our DFT code, 5 runs (108 atoms): 73 to 168 s each on 16 vCPUs (AMD EPYC 9755, Intel Xeon 6975P-C, Intel Xeon Platinum 8488C).", "HSE06 single point in our DFT code (108 atoms): 100 s on 16 vCPUs (AMD EPYC).", "HSE06 relaxation in our DFT code (108 atoms): 13 s on one H100.", "HSE06 search for a lower electronic state in our DFT code (108 atoms): 40 s on one H100.", "r²SCAN+rVV10 search for a lower electronic state in our DFT code (108 atoms): 410 s on 16 vCPUs (Intel Xeon 6975P-C).", "screened hybrid single point in our DFT code (108 atoms): 735 s on 16 vCPUs (AMD EPYC).", "screened hybrid single point with a search for a lower electronic state in our DFT code (108 atoms): 35 s on one H100.", "rev-vdW-DF2 single point in our DFT code (108 atoms): 43 s on 16 vCPUs (Intel Xeon).", "rev-vdW-DF2 relaxation with a search for a lower electronic state in our DFT code (108 atoms): 72 s on 16 vCPUs (AMD EPYC 9755).", "r²SCAN+rVV10 spin–orbit single point in our DFT code (108 atoms): 14 s on one H100.", "r²SCAN+rVV10 spin–orbit single point with a search for a lower electronic state in our DFT code (108 atoms): 17 s on one H100."]}